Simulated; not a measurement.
{"formula": "ScIr2", "space_group": "Fd-3m", "property": "phonon-limited electrical resistivity", "method": {"name": "An attempt at harmonic phonons and their coupling to the electrons by linear response in PBEsol, with spin–orbit coupling", "program": "dft", "known_error": "In our tests on 16 heavy metals it gave 0.6 to 1.3 times the measured resistivities, and typically 0.85 times."}, "notes": ["The second relaxation has no spin–orbit coupling.", "It's in PBEsol since we don't run r²SCAN's linear response with spin–orbit coupling.", "The remaining notes are on the crystal's structure and ground state.", "A real form can lie above another if it is made at high pressure or temperature. DFT can also misrank two forms, as r²SCAN puts rutile above anatase, and hcp Co above bcc."], "caution": "The crystal's structure or ground state is in some doubt; see the notes after the results.", "values": {"resistivity_300K_microohm_cm": null}, "structure": {"origin_choice": 2, "cell": {"a": 7.359}, "sites": [["Sc", "8a", 0.125, 0.125, 0.125], ["Ir", "16d", 0.5, 0.5, 0.5]], "relaxed_in": "r²SCAN", "starting_structure": "a measured one from the Crystallography Open Database"}, "ground_state": {"method": "r²SCAN", "program": "dft", "energy_above_hull_meV_per_atom": 37, "magnetic_order": "none"}, "notes_on_the_results": {"notes": ["No value is given. In PBEsol it has an imaginary harmonic phonon, of 4.4i meV at Γ. The crystal may distort, or be held by its atoms' own motion, or the functional may be wrong. A mode this small can also come from too few k-points. Over the three modes of that frequency, Ir has 100% of the atoms' mean square displacement. Of the mean square motion between Ir and its nearest neighbours (Ir), nearly all is across the bonds. For the linear response, the crystal was first relaxed again in PBEsol, where its volume is 1.4% smaller.", "The remaining notes are on the crystal's structure and ground state.", "The crystal lies 37 meV per atom above another structure of this formula, one from OQMD in space group P6_3/mmc."]}, "run_times": {"this_property": ["PBEsol single point, 2 runs (6 atoms): 4 s (1,024 k-points) and 5 s (5×5×5 k-mesh) on 4 vCPUs (Intel Xeon).", "PBEsol relaxation (6 atoms, 7×7×7 k-mesh, 5 steps): 8 s on 4 vCPUs (Intel Xeon).", "PBEsol+SOC DFPT electron–phonon coupling with its ground state, Boltzmann resistivity and Eliashberg equations, stopped early after an imaginary phonon (6 atoms, 432 k-points, 16-point q-mesh): 4.2 min on 60 vCPUs (Intel Xeon).", "Together these used 4.2 vCPU-hours."]}}